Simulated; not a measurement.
{"formula": "C4H8ClLiO2", "space_group": "P2_12_12_1", "property": "phonon spectrum", "method": {"name": "harmonic phonons by finite displacements in r²SCAN+rVV10", "program": "The DFT code for the forces and phonopy 4.13 for the interpolation, with our own scripts for the force constants and sums", "known_error": "In our tests of r²SCAN on insulators without moments, the highest optical frequency at Γ, without any longitudinal shift, was typically 1.3% from the measured one (91 crystals) and the entropy at 298 K 1.2% (62), with nine in ten within about 6 and 4%, but one soft polar mode was 30% too low."}, "notes": ["The force constants are from frozen waves at 8 distinct wavevectors, on a superlattice that is at least 14 Å across.", "The LO–TO splitting is from Born charges and ε∞ found by perturbation theory with r²SCAN.", "The sums over the modes are given whether or not the crystal survives to each temperature, and leave out anharmonicity and thermal expansion.", "An instability between the calculated wavevectors could be missed, as could a weak one to a uniform strain.", "The Debye temperature is that of a Debye spectrum with the same mean frequency, and can lie far from the usual one, which rests on the sound waves.", "The dispersion's lines are in the reciprocal axes of the conventional cell, and run from Γ up to the wave that doubles the primitive cell. A point with * is interpolated, which is least sure for the lowest branches, and can make a real mode imaginary. At ζ = 0 the longitudinal modes have their shift for that direction. Only the lowest and the highest modes are listed, and … stands for the rest.", "Wavevectors q are in the reciprocal axes of the conventional cell.", "The remaining notes are on the crystal's structure and ground state.", "The gap in r²SCAN+rVV10 is typically 20 to 30% too narrow, by our tests."], "caution": "Some of these results are doubtful; see the notes after them.", "values": {"has_imaginary_modes": null, "highest_frequency_cm-1": 3117, "optical_frequencies_at_gamma_cm-1": [46, 49, 60, 62, 63, 71, 78, 81, 83, 85, 89, 94, 96, 96, 98, 102, 108, 114, 114, 115, 118, 122, 129, 134, 139, 143, 148, 152, 155, 163, 170, 192, 197, 285, 293, 295, 296, 300, 302, 303, 304, 363, 363, 370, 371, 385, 385, 401, 403, 418, 419, 437, 440, 455, 455, 459, 459, 481, 485, 494, 495, 495, 501, 502, 507, 624, 629, 631, 632, 841, 842, 845, 845, 859, 860, 862, 864, 879, 879, 887, 893, 896, 900, 904, 907, 1022, 1026, 1026, 1027, 1059, 1061, 1062, 1064, 1074, 1077, 1080, 1080, 1084, 1086, 1095, 1097, 1110, 1112, 1112, 1113, 1142, 1146, 1150, 1152, 1239, 1240, 1242, 1242, 1279, 1281, 1283, 1286, 1318, 1318, 1319, 1320, 1336, 1339, 1339, 1342, 1356, 1359, 1360, 1362, 1383, 1387, 1391, 1391, 1401, 1404, 1404, 1404, 1411, 1416, 1416, 1420, 1459, 1460, 1461, 1462, 1466, 1467, 1469, 1473, 1474, 1474, 1478, 1480, 1482, 1483, 1489, 1489, 2992, 2992, 2997, 2998, 3000, 3001, 3001, 3002, 3006, 3006, 3010, 3011, 3012, 3012, 3016, 3017, 3082, 3082, 3083, 3083, 3095, 3095, 3095, 3095, 3097, 3097, 3097, 3097, 3116, 3117, 3117, 3117], "frequencies_at_zone_boundary_cm-1": {"q = (0, 0, 1/2)": [32, 32, 38, 38, 54, 54, 62, 62, 72, 72, 75, 75, 94, 94, 96, 96, 97, 97, 101, 101, 117, 117, 119, 119, 130, 130, 133, 133, 141, 141, 158, 158, 166, 166, 194, 194, 289, 289, 297, 297, 300, 300, 303, 303, 368, 368, 370, 370, 391, 391, 398, 398, 419, 419, 439, 439, 454, 454, 460, 460, 490, 490, 494, 494, 498, 498, 501, 501, 625, 625, 635, 635, 842, 842, 844, 844, 859, 859, 863, 863, 883, 883, 893, 893, 898, 898, 905, 905, 1023, 1023, 1027, 1027, 1060, 1060, 1063, 1063, 1075, 1075, 1080, 1080, 1085, 1085, 1096, 1096, 1111, 1111, 1113, 1113, 1144, 1144, 1151, 1151, 1240, 1240, 1242, 1242, 1280, 1280, 1285, 1285, 1318, 1318, 1320, 1320, 1337, 1337, 1341, 1341, 1358, 1358, 1360, 1360, 1385, 1385, 1391, 1391, 1402, 1402, 1405, 1405, 1412, 1412, 1419, 1419, 1460, 1460, 1462, 1462, 1467, 1467, 1471, 1471, 1475, 1475, 1479, 1479, 1482, 1482, 1489, 1489, 2992, 2992, 2997, 2997, 3000, 3000, 3002, 3002, 3006, 3006, 3010, 3010, 3012, 3012, 3016, 3016, 3082, 3082, 3083, 3083, 3095, 3095, 3095, 3095, 3097, 3097, 3097, 3097, 3117, 3117, 3117, 3117], "q = (0, 1/2, 0)": [37, 37, 50, 50, 60, 60, 64, 64, 71, 71, 76, 76, 86, 86, 90, 90, 96, 96, 106, 106, 111, 111, 121, 121, 124, 124, 135, 135, 143, 143, 156, 156, 168, 168, 194, 194, 290, 290, 297, 297, 300, 300, 302, 302, 365, 365, 371, 371, 397, 397, 402, 402, 419, 419, 442, 442, 456, 456, 458, 458, 483, 483, 496, 496, 498, 498, 504, 504, 626, 626, 630, 630, 841, 841, 845, 845, 860, 860, 863, 863, 879, 879, 890, 890, 898, 898, 906, 906, 1023, 1023, 1027, 1027, 1060, 1060, 1064, 1064, 1077, 1077, 1079, 1079, 1089, 1089, 1090, 1090, 1112, 1112, 1113, 1113, 1144, 1144, 1150, 1150, 1241, 1241, 1242, 1242, 1279, 1279, 1285, 1285, 1319, 1319, 1320, 1320, 1338, 1338, 1341, 1341, 1357, 1357, 1361, 1361, 1385, 1385, 1391, 1391, 1402, 1402, 1406, 1406, 1416, 1416, 1419, 1419, 1461, 1461, 1462, 1462, 1466, 1466, 1471, 1471, 1476, 1476, 1478, 1478, 1482, 1482, 1488, 1488, 2994, 2994, 2995, 2995, 3001, 3001, 3002, 3002, 3009, 3009, 3009, 3009, 3014, 3014, 3015, 3015, 3082, 3082, 3082, 3082, 3095, 3095, 3095, 3095, 3097, 3097, 3097, 3097, 3117, 3117, 3117, 3117], "q = (0, 1/2, 1/2)": [43, 43, 45, 45, 61, 61, 63, 63, 71, 71, 76, 76, 78, 78, 95, 95, 104, 104, 109, 109, 116, 116, 117, 117, 127, 127, 134, 134, 135, 135, 156, 156, 168, 168, 192, 192, 291, 291, 298, 298, 299, 299, 301, 301, 365, 365, 382, 382, 393, 393, 394, 394, 419, 419, 442, 442, 457, 457, 458, 458, 492, 492, 492, 492, 499, 499, 500, 500, 626, 626, 630, 630, 842, 842, 844, 844, 860, 860, 863, 863, 884, 884, 887, 887, 898, 898, 905, 905, 1024, 1024, 1026, 1026, 1060, 1060, 1063, 1063, 1077, 1077, 1079, 1079, 1089, 1089, 1090, 1090, 1112, 1112, 1113, 1113, 1144, 1144, 1151, 1151, 1241, 1241, 1242, 1242, 1279, 1279, 1285, 1285, 1319, 1319, 1320, 1320, 1338, 1338, 1341, 1341, 1358, 1358, 1360, 1360, 1385, 1385, 1391, 1391, 1403, 1403, 1405, 1405, 1417, 1417, 1419, 1419, 1460, 1460, 1462, 1462, 1466, 1466, 1471, 1471, 1476, 1476, 1477, 1477, 1482, 1482, 1488, 1488, 2994, 2994, 2995, 2995, 3001, 3001, 3002, 3002, 3009, 3009, 3009, 3009, 3015, 3015, 3015, 3015, 3082, 3082, 3082, 3082, 3095, 3095, 3095, 3095, 3097, 3097, 3097, 3097, 3117, 3117, 3117, 3117], "q = (1/2, 0, 1/2)": [44, 44, 53, 53, 57, 57, 61, 61, 74, 74, 77, 77, 90, 90, 90, 90, 101, 101, 102, 102, 115, 115, 116, 116, 125, 125, 126, 126, 148, 148, 150, 150, 177, 177, 178, 178, 291, 291, 295, 295, 300, 300, 302, 302, 369, 369, 370, 370, 390, 390, 392, 392, 438, 438, 439, 439, 455, 455, 458, 458, 492, 492, 492, 492, 497, 497, 503, 503, 625, 625, 632, 632, 843, 843, 843, 843, 861, 861, 862, 862, 884, 884, 885, 885, 903, 903, 903, 903, 1023, 1023, 1024, 1024, 1058, 1058, 1062, 1062, 1080, 1080, 1081, 1081, 1090, 1090, 1097, 1097, 1113, 1113, 1114, 1114, 1146, 1146, 1150, 1150, 1238, 1238, 1243, 1243, 1282, 1282, 1284, 1284, 1315, 1315, 1323, 1323, 1339, 1339, 1342, 1342, 1358, 1358, 1359, 1359, 1387, 1387, 1389, 1389, 1404, 1404, 1405, 1405, 1413, 1413, 1417, 1417, 1459, 1459, 1462, 1462, 1469, 1469, 1470, 1470, 1474, 1474, 1479, 1479, 1483, 1483, 1489, 1489, 2993, 2993, 2997, 2997, 3000, 3000, 3002, 3002, 3006, 3006, 3011, 3011, 3012, 3012, 3016, 3016, 3082, 3082, 3083, 3083, 3095, 3095, 3095, 3095, 3097, 3097, 3097, 3097, 3117, 3117, 3117, 3117], "q = (1/2, 1/2, 0)": [44, 44, 46, 46, 63, 63, 68, 68, 76, 76, 77, 77, 84, 84, 93, 93, 95, 95, 108, 108, 109, 109, 121, 121, 124, 124, 125, 125, 144, 144, 149, 149, 181, 181, 182, 182, 290, 290, 297, 297, 300, 300, 302, 302, 366, 366, 371, 371, 387, 387, 402, 402, 434, 434, 438, 438, 456, 456, 458, 458, 485, 485, 497, 497, 498, 498, 502, 502, 628, 628, 628, 628, 841, 841, 846, 846, 862, 862, 862, 862, 879, 879, 890, 890, 900, 900, 905, 905, 1021, 1021, 1026, 1026, 1060, 1060, 1060, 1060, 1079, 1079, 1081, 1081, 1090, 1090, 1092, 1092, 1112, 1112, 1114, 1114, 1147, 1147, 1148, 1148, 1241, 1241, 1242, 1242, 1283, 1283, 1283, 1283, 1319, 1319, 1320, 1320, 1339, 1339, 1342, 1342, 1357, 1357, 1360, 1360, 1387, 1387, 1389, 1389, 1404, 1404, 1406, 1406, 1415, 1415, 1417, 1417, 1462, 1462, 1462, 1462, 1470, 1470, 1470, 1470, 1474, 1474, 1475, 1475, 1486, 1486, 1486, 1486, 2994, 2994, 2994, 2994, 3001, 3001, 3001, 3001, 3009, 3009, 3009, 3009, 3014, 3014, 3014, 3014, 3082, 3082, 3082, 3082, 3095, 3095, 3095, 3095, 3097, 3097, 3097, 3097, 3117, 3117, 3117, 3117], "q = (1/2, 0, 0)": [46, 46, 54, 54, 54, 54, 63, 63, 65, 65, 77, 77, 91, 91, 95, 95, 100, 100, 108, 108, 111, 111, 116, 116, 119, 119, 130, 130, 144, 144, 152, 152, 174, 174, 185, 185, 290, 290, 296, 296, 300, 300, 303, 303, 366, 366, 368, 368, 384, 384, 402, 402, 434, 434, 443, 443, 456, 456, 458, 458, 485, 485, 492, 492, 502, 502, 503, 503, 625, 625, 632, 632, 841, 841, 846, 846, 861, 861, 862, 862, 879, 879, 890, 890, 901, 901, 906, 906, 1021, 1021, 1026, 1026, 1058, 1058, 1062, 1062, 1080, 1080, 1081, 1081, 1089, 1089, 1098, 1098, 1112, 1112, 1115, 1115, 1146, 1146, 1150, 1150, 1238, 1238, 1243, 1243, 1282, 1282, 1284, 1284, 1315, 1315, 1323, 1323, 1339, 1339, 1342, 1342, 1357, 1357, 1360, 1360, 1386, 1386, 1390, 1390, 1403, 1403, 1406, 1406, 1413, 1413, 1417, 1417, 1459, 1459, 1462, 1462, 1468, 1468, 1471, 1471, 1473, 1473, 1479, 1479, 1483, 1483, 1488, 1488, 2993, 2993, 2997, 2997, 3000, 3000, 3002, 3002, 3006, 3006, 3011, 3011, 3012, 3012, 3016, 3016, 3082, 3082, 3083, 3083, 3095, 3095, 3095, 3095, 3097, 3097, 3097, 3097, 3117, 3117, 3117, 3117], "q = (1/2, 1/2, 1/2)": [52, 52, 52, 52, 60, 60, 60, 60, 72, 72, 72, 72, 90, 90, 90, 90, 101, 101, 101, 101, 119, 119, 119, 119, 124, 124, 124, 124, 148, 148, 148, 148, 179, 179, 179, 179, 293, 293, 293, 293, 301, 301, 301, 301, 371, 371, 371, 371, 391, 391, 391, 391, 436, 436, 436, 436, 458, 458, 458, 458, 493, 493, 493, 493, 499, 499, 499, 499, 628, 628, 628, 628, 843, 843, 843, 843, 862, 862, 862, 862, 885, 885, 885, 885, 903, 903, 903, 903, 1024, 1024, 1024, 1024, 1060, 1060, 1060, 1060, 1080, 1080, 1080, 1080, 1091, 1091, 1091, 1091, 1113, 1113, 1113, 1113, 1148, 1148, 1148, 1148, 1241, 1241, 1241, 1241, 1283, 1283, 1283, 1283, 1320, 1320, 1320, 1320, 1340, 1340, 1340, 1340, 1359, 1359, 1359, 1359, 1388, 1388, 1388, 1388, 1404, 1404, 1404, 1404, 1416, 1416, 1416, 1416, 1462, 1462, 1462, 1462, 1470, 1470, 1470, 1470, 1475, 1475, 1475, 1475, 1486, 1486, 1486, 1486, 2994, 2994, 2994, 2994, 3001, 3001, 3001, 3001, 3009, 3009, 3009, 3009, 3014, 3014, 3014, 3014, 3082, 3082, 3082, 3082, 3095, 3095, 3095, 3095, 3097, 3097, 3097, 3097, 3117, 3117, 3117, 3117]}, "dispersion_cm-1": {"(ζ, 0, 0)": {"ζ = 0": [0, 0, 0, 46, 49, 61, 62, 63, 71, 78, 81, 83, 86, 89, 94, 96, 96, "…", 3097, 3097, 3116, 3117, 3117, 3117], "ζ = 1/4*": [25, 30, 40, 53, 54, 56, 59, 64, 70, 71, 75, 84, 87, 91, 93, "…", 3097, 3097, 3117, 3117, 3117, 3117], "ζ = 1/2": [46, 46, 54, 54, 54, 54, 63, 63, 65, 65, 77, 77, 91, 91, 95, 95, 100, 100, 108, 108, 111, 111, 116, 116, 119, 119, 130, 130, 144, 144, "…", 3095, 3095, 3097, 3097, 3097, 3097, 3117, 3117, 3117, 3117]}, "(0, ζ, 0)": {"ζ = 0": [0, 0, 0, 46, 49, 60, 62, 63, 71, 78, 81, 83, 85, 89, 94, 96, 96, "…", 3097, 3116, 3117, 3117, 3117], "ζ = 1/4*": [23, 29, 36, 43, 53, 63, 63, 64, 71, 73, 75, 81, 88, 89, 93, "…", 3097, 3116, 3117, 3117, 3117], "ζ = 1/2": [37, 37, 50, 50, 60, 60, 64, 64, 71, 71, 75, 75, 86, 86, 90, 90, 96, 96, 106, 106, 111, 111, 121, 121, 124, 124, 135, 135, 143, 143, "…", 3095, 3095, 3097, 3097, 3097, 3097, 3117, 3117, 3117, 3117]}, "(0, 0, ζ)": {"ζ = 0": [0, 0, 0, 46, 49, 60, 63, 65, 72, 78, 81, 84, 85, 89, 94, 96, 98, "…", 3097, 3116, 3117, 3117, 3117], "ζ = 1/4*": [18, 20, 32, 44, 51, 58, 59, 62, 66, 74, 75, 89, 91, 93, 95, "…", 3097, 3116, 3117, 3117, 3117], "ζ = 1/2": [32, 32, 38, 38, 54, 54, 62, 62, 72, 72, 75, 75, 93, 93, 97, 97, 97, 97, 101, 101, 117, 117, 119, 119, 130, 130, 133, 133, 141, 141, "…", 3095, 3095, 3097, 3097, 3097, 3097, 3117, 3117, 3117, 3117]}}, "density_of_states": {"bin_width_cm-1": 200, "percent_of_modes": [19, 8, 9, 2, 8, 12, 12, 12, 0, 0, 0, 0, 0, 0, 2, 15]}, "mean_frequency_cm-1": 1164, "mean_frequency_by_element_cm-1": {"Li": 386, "H": 1712, "C": 830, "O": 548, "Cl": 126}, "debye_temperature_of_the_mean_frequency_K": 2233, "widest_gap_cm-1": 1502, "branch_groups": [{"branches": 36, "range_cm-1": [0, 198], "kinetic_energy_percent": {"C": 34, "Cl": 32, "O": 22}}, {"branches": 8, "range_cm-1": [285, 304], "kinetic_energy_percent": {"H": 39, "C": 32, "O": 24}}, {"branches": 12, "range_cm-1": [363, 446], "kinetic_energy_percent": {"Li": 77, "O": 10}}, {"branches": 4, "range_cm-1": [454, 460], "kinetic_energy_percent": {"H": 42, "O": 30, "C": 19}}, {"branches": 8, "range_cm-1": [481, 507], "kinetic_energy_percent": {"C": 42, "O": 24, "H": 21, "Li": 14}}, {"branches": 4, "range_cm-1": [624, 638], "kinetic_energy_percent": {"H": 58, "O": 22, "C": 19}}, {"branches": 4, "range_cm-1": [841, 846], "kinetic_energy_percent": {"C": 56, "O": 25, "H": 19}}, {"branches": 4, "range_cm-1": [859, 864], "kinetic_energy_percent": {"H": 54, "C": 32, "O": 14}}, {"branches": 8, "range_cm-1": [879, 908], "kinetic_energy_percent": {"C": 43, "H": 29, "O": 28}}, {"branches": 4, "range_cm-1": [1021, 1027], "kinetic_energy_percent": {"C": 55, "H": 38}}, {"branches": 4, "range_cm-1": [1058, 1066], "kinetic_energy_percent": {"C": 52, "H": 40}}, {"branches": 8, "range_cm-1": [1074, 1098], "kinetic_energy_percent": {"C": 51, "O": 28, "H": 20}}, {"branches": 4, "range_cm-1": [1110, 1121], "kinetic_energy_percent": {"C": 53, "H": 33, "O": 14}}, {"branches": 4, "range_cm-1": [1142, 1152], "kinetic_energy_percent": {"C": 50, "H": 42}}, {"branches": 4, "range_cm-1": [1238, 1243], "kinetic_energy_percent": {"H": 94}}, {"branches": 4, "range_cm-1": [1279, 1288], "kinetic_energy_percent": {"H": 86}}, {"branches": 4, "range_cm-1": [1315, 1323], "kinetic_energy_percent": {"H": 80, "O": 11}}, {"branches": 4, "range_cm-1": [1336, 1342], "kinetic_energy_percent": {"H": 84}}, {"branches": 4, "range_cm-1": [1356, 1362], "kinetic_energy_percent": {"H": 83, "C": 13}}, {"branches": 4, "range_cm-1": [1383, 1391], "kinetic_energy_percent": {"H": 76, "C": 22}}, {"branches": 8, "range_cm-1": [1401, 1420], "kinetic_energy_percent": {"H": 73, "C": 26}}, {"branches": 16, "range_cm-1": [1459, 1490], "kinetic_energy_percent": {"H": 92}}, {"branches": 16, "range_cm-1": [2992, 3017], "kinetic_energy_percent": {"H": 94}}, {"branches": 4, "range_cm-1": [3082, 3083], "kinetic_energy_percent": {"H": 91}}, {"branches": 8, "range_cm-1": [3095, 3097], "kinetic_energy_percent": {"H": 91}}, {"branches": 4, "range_cm-1": [3116, 3117], "kinetic_energy_percent": {"H": 91}}], "zero_point_energy_meV_per_atom": 216.5, "vibrational_free_energy_meV_per_atom": {"50 K": 216, "100 K": 215, "200 K": 209, "298 K": 199, "600 K": 152, "1000 K": 53}, "vibrational_entropy_J_per_K_mol_atoms": {"50 K": 1.4, "100 K": 3.8, "200 K": 7.6, "298 K": 10.9, "600 K": 19.3, "1000 K": 28.0}, "isochoric_heat_capacity_J_per_K_mol_atoms": {"50 K": 2.4, "100 K": 4.4, "200 K": 7.0, "298 K": 9.2, "600 K": 15.0, "1000 K": 19.1}, "isochoric_specific_heat_at_298_K_J_per_g_K": 1.13, "mean_on_site_force_constant_N_per_m": {"Li": 65, "H": 229, "C": 820, "O": 446, "Cl": 45}, "rms_displacement_along_one_axis_at_298_K_Å": null, "rms_displacement_along_one_axis_at_0_K_Å": null, "rms_displacement_by_axis_at_298_K_Å": null}, "structure": {"cell": {"a": 7.114, "b": 7.437, "c": 11.359}, "sites": [["Li", "4a", 0.1393, 0.1226, 0.0366], ["H", "4a", -0.0037, 0.0333, 0.4706], ["H", "4a", 0.0391, 0.3333, 0.6042], ["H", "4a", 0.033, 0.8536, 0.6781], ["H", "4a", 0.0441, 0.2429, 0.4002], ["H", "4a", 0.0775, 0.5253, 0.2468], ["H", "4a", 0.0791, 0.0583, 0.7555], ["H", "4a", 0.0978, 0.8663, 0.2964], ["H", "4a", 0.1465, 0.6819, 0.8555], ["C", "4a", 0.0647, 0.0097, 0.2878], ["C", "4a", 0.0844, 0.1008, 0.4059], ["C", "4a", 0.1043, 0.8233, 0.8623], ["C", "4a", 0.1209, 0.9172, 0.7451], ["O", "4a", 0.1894, 0.0897, 0.2033], ["O", "4a", 0.2245, 0.9092, 0.9466], ["Cl", "4a", 0.1827, 0.6298, 0.4813]], "relaxed_in": "r²SCAN+rVV10", "starting_structure": "a measured one from the Crystallography Open Database"}, "ground_state": {"method": "r²SCAN+rVV10", "program": "dft", "energy_above_hull_meV_per_atom": 194, "magnetic_order": "none"}, "notes_on_the_results": {"notes": ["The optical frequencies at Γ are without the shift of the longitudinal modes, which takes none above the highest.", "The zone's boundary is listed only where a wave doubles the cell. The softest mode there has 34% of its kinetic energy on Cl, 32% on C and 22% on O. H moves furthest.", "A mode at Γ or on the zone's boundary is too soft, beside the calculation's noise, to be sure of its frequency or that it's real, so the displacements are unsettled and may be far off, and the sums at 50 to 200 K are less sure than the rest."]}, "run_times": {"this_property": ["r²SCAN+rVV10 single point, 437 runs: from 7 s (64 atoms, 32 k-points) to 78 s (128 atoms, 16 k-points) on 16 vCPUs, summing to 4.2 h.", "r²SCAN DFPT permittivity and Born charges with their ground state (64 atoms, 18 k-points, further k-points of its own for the field's response): 13 s on 16 vCPUs (AMD EPYC).", "A run: 19 s on 4 vCPUs (AMD EPYC).", "phonopy, phonon density of states from given force constants (64 atoms): 7 s on 4 vCPUs (AMD EPYC).", "phonopy, phonon dispersion from given force constants (64 atoms): 5 s on 4 vCPUs (AMD EPYC).", "Together these used 68 vCPU-hours."]}}